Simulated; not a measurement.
{"formula": "InSb", "space_group": "F-43m", "property": "a dopant's or impurity's charge states, levels and formation energy", "of": {"defect": "Mg on In's site"}, "series": ["Guests on In's site in InSb (F-43m)", "Mg on In's site in different crystals"], "results": {"r²SCAN+rVV10": {"method": {"name": "r²SCAN+rVV10 supercell at one k-point, searched from several starting structures in PBEsol, corrected for its size, and set against HSE06's band edges, with the energies of the states that are stable or nearly so from a larger supercell of 128 atoms at four k-points", "program": "VASP 6.6.1 for the supercells and the alignment of the band edges, and our DFT code for the host's permittivities, gap in HSE06 and competing phases, with our own scripts for the search, the relaxations and the size correction", "known_error": "As it's run here, 23 levels of single acceptors were 0.20 eV from measured ones on average, or 48% of their mean depth, and mostly too deep. It gave no value for 1 more, which may be the harder ones. For impurities of all sorts it missed our pass mark in Ge, since it lacked over a fifth of the levels and it often mistook the change from one guest to another: 29 levels were 24% of the gap off on average, and mostly too high. The tests of the method as it's run here weren't blind: the calculation, and our rules for which values count, were refined after results on those cases had been seen, though nothing was fitted to them. With earlier builds and no larger supercell, a blind test missed our pass mark on 15 acceptors, whose depths were 0.20 eV from measured ones on average (75% of the mean depth), and mostly too large. Formation energies were checked only for 8 interstitial 3d metals in Si, and were 0.43 eV (16%) from measured ones on average, and mostly too low.", "formation_energies": "They are VASP's, all raised by 0.01 eV, which is our DFT code's difference from it on single points at a charge of −1, each with its own elements. That is because VASP's PAW files here are lighter."}, "values": {"host_band_gap_in_HSE06_eV": 0.36, "stable_charges": [0, -1], "transition_levels": [{"charges": "0/-1", "rests_on": "a hydrogen-like model with r²SCAN's band mass", "above_valence_band_eV": 0.02, "below_conduction_band_eV": 0.34, "kind": "shallow acceptor"}], "formation_energy_with_fermi_level_at_valence_band_top_eV": {"0": 0.64, "-1": 0.66}, "formation_energy_with_fermi_level_in_mid_gap_eV": 0.48, "growth_for_these_energies": {"favours_the_defect": "most", "chemical_potentials_from_elements_at_0_K_eV": {"Mg": -0.82, "In": -0.41}, "in_equilibrium_with": ["elemental Sb", "solid Mg₃Sb₂ from the Materials Project"]}}, "bader_charges": {"method": "Bader's partition of r²SCAN+rVV10's density in our DFT code, on VASP's structures and spins, in units of e. They are usually much smaller than formal charges.", "by_the_cell's_charge": {"−1": {"guest": 1.54, "atom_that_it_replaces": 0.53, "nearest_neighbours": [{"element": "Sb", "count": 4, "mean_charge": -0.83, "in_the_perfect_crystal": -0.53}]}}}, "second_code": {"method": "Our DFT code repeated the stable states in r²SCAN+rVV10 as single points on VASP's structures and spins, with its own PAW files and its own energies of the elements. It then searched each for a lower electronic state, with the spin free and the atoms held. The structures, the band edges, any change in a larger supercell and any hydrogen-like estimate are taken from the first calculation, so those aren't checked.", "formation_energy_from_the_elements_in_mid_gap": {"VASP_eV": 0.06, "dft_eV": 0.07}, "search_by_charge": {"−1": "It found no state more than 0.05 eV lower."}}}, "HSE06": {"method": {"name": "HSE06 supercell at one k-point, with the atoms relaxed from where r²SCAN+rVV10 left them after a search in PBEsol, and corrected for its size, with r²SCAN+rVV10's changes of energy in a larger supercell of 128 atoms at four k-points", "program": "Our DFT code, after the semilocal runs in VASP 6.6.1, with our own scripts for the search, the relaxations and the size correction", "known_error": "As it's run here, 22 levels of single acceptors were 0.12 eV from measured ones on average, or 29% of their mean depth. It gave no value for 2 more, which may be the harder ones. For impurities of all sorts it missed our pass mark in Ge, since it lacked over a fifth of the levels and it often mistook the change from one guest to another: 30 levels were 24% of the gap off on average, and mostly too high. The tests of the method as it's run here weren't blind: the calculation, and our rules for which values count, were refined after results on those cases had been seen, though nothing was fitted to them."}, "values": {"host_band_gap_eV": 0.36, "stable_charges": [0, -1], "transition_levels": [{"charges": "0/-1", "rests_on": "a hydrogen-like model with r²SCAN's band mass", "above_valence_band_eV": 0.02, "below_conduction_band_eV": 0.35, "kind": "shallow acceptor"}]}}, "DD-RSH-CAM": {"method": {"name": "DD-RSH-CAM supercell at one k-point, with the atoms relaxed from where r²SCAN+rVV10 left them after a search in PBEsol, and corrected for its size, with r²SCAN+rVV10's changes of energy in a larger supercell of 128 atoms at four k-points", "program": "Our DFT code, after the semilocal runs in VASP 6.6.1, with our own scripts for the search, the relaxations and the size correction", "known_error": "As it's run here, 20 levels of single acceptors were 0.53 eV from measured ones on average, or 122% of their mean depth, and mostly too deep. We count that as a miss. It gave no value for 4 more, which may be the harder ones. For impurities of all sorts it missed our pass mark in Ge, since it lacked over a fifth of the levels and it often mistook the change from one guest to another: 30 levels were 23% of the gap off on average, and mostly too high. The tests of the method as it's run here weren't blind: the calculation, and our rules for which values count, were refined after results on those cases had been seen, though nothing was fitted to them."}, "values": {"host_band_gap_eV": 0.44, "stable_charges": [0, -1], "transition_levels": [{"charges": "0/-1", "rests_on": "a hydrogen-like model with r²SCAN's band mass", "above_valence_band_eV": 0.02, "below_conduction_band_eV": 0.42, "kind": "shallow acceptor"}]}}}, "agreement": "The functionals r²SCAN+rVV10, HSE06 and DD-RSH-CAM agree that this defect can turn negative (an acceptor level), and that it is stable at a charge of 0 and −1. A level counts here however deep it is, and needn't dope the crystal. The one level that can be compared is (0/−1): r²SCAN+rVV10, HSE06 and DD-RSH-CAM make it shallow by the same hydrogen-like model, and differ by 1% of the gap. These results aren't independent: the hybrids start from r²SCAN+rVV10's structures and spins, or from each other's, and try no other charge, and r²SCAN+rVV10 takes HSE06's band edges.", "formation_energy_from_the_elements_in_mid_gap": {"about": "The guest comes from its element at 0 K, and any atom that it replaces returns to its own, so no compound limits their chemical potentials. The Fermi level is in the middle of HSE06's gap, and each method has its own lowest charge there. The elements have r²SCAN's structures and magnetic orders in each method, but for weak moments and moves worth under 0.05 eV, and any change that r²SCAN found in a larger supercell is added in each. Unless it's noted otherwise, the r²SCAN and rev-vdW-DF2 values are VASP's, shifted by our DFT code's difference from it on single points in r²SCAN. The HSE06 value comes from the same code and supercells as its levels, with no dispersion forces. The rev-vdW-DF2 value comes from single points in VASP on r²SCAN's structures and spins, at each charge within 0.5 eV of the lowest in r²SCAN. HSE06's and rev-vdW-DF2's formation energies haven't been checked against measurements.", "r²SCAN+rVV10": {"program": "VASP, shifted towards our DFT code", "charge": -1, "energy_eV": 0.07}, "HSE06": {"program": "our DFT code", "charge": -1, "energy_eV": 0.07, "by_charge_with_fermi_level_at_valence_band_top_eV": {"−1": 0.25}}, "rev-vdW-DF2": {"program": "VASP, shifted towards our DFT code", "charge": -1, "energy_eV": -0.09}, "agreement": {"on_the_sign": "too near zero to tell", "spread_eV": 0.16}}, "explaining_quantities": {"about": "These are for the first supercell, and the charges that came out stable, except those whose energy is only an estimate. Each functional relaxes from the last one's structure, and stops once it's predicted to gain under 8 meV more (16 in r²SCAN, after its first step), so distances may be a few hundredths of an Å off its own minimum, or still the last one's. One k-point can split bonds that should be equal, by as much as 6% for a soft centre in a narrow gap, and so a splitting of that size doesn't show a real distortion. A guest's move off its site may be false too. Orbitals are Kohn–Sham ones at the supercell's one k-point, which misses the band edges, and count from that functional's own valence-band top with no correction for the cell's charge, so they aren't transition levels. The nearest atoms needn't all be bonded.", "host_band_edges_on_r²SCAN+rVV10's_structure_with_the_mean_potentials_aligned": {"r²SCAN+rVV10": {"valence_band_top_eV": 0.0, "conduction_band_bottom_eV": 0.11}, "HSE06": {"valence_band_top_eV": -0.2, "conduction_band_bottom_eV": 0.16}}, "host_static_permittivity_in_HSE06_principal_values": [16.0, 16.0, 16.0], "r²SCAN+rVV10": {"moments_and_shares": "within VASP's atomic spheres", "nearest_atoms_of_the_replaced_atom_Å": {"Sb": [2.82, 2.82, 2.82, 2.82]}, "by_charge": {"-1": {"no_atom_moved_in_this_functional": true, "nearest_atoms_Å": {"Sb": [2.77, 2.77, 2.77, 2.77]}, "guest_off_its_site_Å": 0.04, "largest_move_of_a_host_atom_Å": 0.09, "the_cell's_moment_μB": 0, "highest_filled_orbital": {"eV": -0.07, "percent_on_the_guest": 0}, "lowest_empty_orbital": {"eV": 1.25, "percent_on_the_guest": 0}}}}, "HSE06": {"moments_and_shares": "Hirshfeld's and Voronoi's, in our DFT code", "nearest_atoms_of_the_replaced_atom_Å": {"Sb": [2.82, 2.82, 2.82, 2.82]}, "by_charge": {"-1": {"no_atom_moved_in_this_functional": true, "nearest_atoms_Å": {"Sb": [2.77, 2.77, 2.77, 2.77]}, "guest_off_its_site_Å": 0.04, "largest_move_of_a_host_atom_Å": 0.09, "the_cell's_moment_μB": 0, "highest_filled_orbital": {"eV": -0.13, "percent_on_the_guest": 1}, "lowest_empty_orbital": {"eV": 1.6, "percent_on_the_guest": 1}}}}, "DD-RSH-CAM": {"moments_and_shares": "Hirshfeld's and Voronoi's, in our DFT code", "nearest_atoms_of_the_replaced_atom_Å": {"Sb": [2.82, 2.82, 2.82, 2.82]}, "by_charge": {"-1": {"no_atom_moved_in_this_functional": true, "nearest_atoms_Å": {"Sb": [2.77, 2.77, 2.77, 2.77]}, "guest_off_its_site_Å": 0.04, "largest_move_of_a_host_atom_Å": 0.09, "the_cell's_moment_μB": 0, "highest_filled_orbital": {"eV": -0.11, "percent_on_the_guest": 1}, "lowest_empty_orbital": {"eV": 1.61, "percent_on_the_guest": 1}}}}}, "structure": {"host": {"relaxed_in": "r²SCAN+rVV10", "relaxed_by": "our DFT code", "cell": {"a": 6.521}, "sites": [["In", "4a", 0, 0, 0], ["Sb", "4c", 0.25, 0.25, 0.25]], "starting_structure": "a measured one from the Crystallography Open Database"}, "defect_in_r²SCAN+rVV10": {"supercell_vectors_Å": [[9.781, 0.0, -9.781], [0.0, 9.781, -9.781], [9.781, 9.781, 0.0]], "the_16_nearest_atoms_from_the_guest_by_charge_Å": {"-1": [["Sb", -1.61, -1.56, 1.62], ["Sb", 1.63, -1.56, -1.61], ["Sb", 1.58, 1.64, 1.58], ["Sb", -1.58, 1.64, -1.58], ["In", -3.24, -3.2, 0.04], ["In", 0.06, -3.21, -3.24], ["In", 3.26, -3.2, -0.03], ["In", -3.23, 0.08, -3.23], ["In", -0.03, -3.2, 3.26], ["In", 3.24, 0.09, 3.24], ["In", -3.25, 0.01, 3.26], ["In", 3.26, 0.02, -3.24], ["In", -0.02, 3.28, -3.24], ["In", 0.03, 3.28, 3.24], ["In", -3.24, 3.29, -0.03], ["In", 3.24, 3.29, 0.04]]}}}, "notes": {"on all the methods": ["Charges from +1 to −1 were calculated, in a supercell of 54 atoms whose images lie 13.8 Å apart. There, at one mean-value k-point, away from Γ, VASP relaxed twelve defect structures with PBEsol, and then, with r²SCAN+rVV10, the best at each charge that the defect held. A relaxation stops, often at its first step in the second functional, once it is predicted to gain under 4 meV more in the first or 8 meV in the second (16 after its first step), and that gain is counted. One that runs out of steps may have up to 50 meV left. The size correction (after Kumagai and Oba) uses a static permittivity of 16.0, from our DFT code's perturbation theory with HSE06. That permittivity may not be converged. Of the structures in PBEsol, 4 began from random distortions, at a charge of −1. Where PBEsol left other forms near the best there, the lowest few were relaxed in r²SCAN+rVV10 too. That stage found no clearly lower state that is counted.", "At a charge of −1, it has 4 Sb at 2.77 Å, where In had 4 Sb at 2.82 Å.", "Only the nearest neighbours are listed, so longer bonds may be left out.", "Every value leaves out spin–orbit coupling.", "The host was relaxed with its symmetry kept. On a coarser k-mesh that both codes took, VASP's gap with the supercell's PAW files differs from our DFT code's in HSE06 by +0.021 eV (+5.8%), and in DD-RSH-CAM by +0.098 eV (+22.5%). The conduction-band bottom is set by our DFT code's gap, so depths below it from VASP's cells would change by as much against VASP's own.", "DD-RSH-CAM's share of exact exchange comes from the electronic permittivity in HSE06, since r²SCAN nearly closes the gap, and wasn't made self-consistent. Fitted to the screening in the random-phase approximation on r²SCAN's bands, its inverse range is 1.12 Å⁻¹.", "Spin–orbit coupling closes the host's gap in r²SCAN, or nearly does, and may invert its bands, so that gap's change may understate how far the edges move.", "The search can still miss a lower structure. In 91 settled defects of a random sample, twelve further random starting structures at each charge that they held lowered the least energy at some Fermi level by over 0.1 eV in 11, in r²SCAN's first supercell. The median of those falls was 0.4 eV (17% of the gap), and the largest 1.9 eV. Counting unstable charges too, 27 of 424 states fell by over 0.1 eV. This record's values include no such further random structures.", "To scale any error here, 0.1 eV is 28% of this crystal's gap in HSE06. The tests and other runs of ours that the methods' notes cite mostly used earlier builds of the programs."], "on r²SCAN+rVV10": ["Aligned by the mean electrostatic potential, HSE06's valence-band top lies 0.20 eV below r²SCAN+rVV10's, and its conduction-band bottom 0.05 eV above r²SCAN+rVV10's, whose gap is 0.11 eV with the supercell's settings. Spin–orbit coupling is left out, and may narrow that gap by up to a few tenths of an eV. Unless it is said below, a deep level stays put while those edges move, so its depth changes by that edge's shift.", "With r²SCAN+rVV10, VASP also relaxed the states that are stable or nearly so in a larger supercell, of 128 atoms whose images lie 18.4 Å apart, and corrected them likewise. That changed their energies by 0.00 eV at −1. In that cell they and the perfect crystal were last relaxed with four k-points in place of one, which by itself changed their energies by up to 0.01 eV. The results include those changes, while the structures are the first cell's. Any other charge takes the change of the nearest one that was repeated. Counting from the valence-band top, the first cell alone gave (0/−1) shallow, about 0.016 eV from the valence-band top by a hydrogen-like model.", "The level (0/−1) is shallow: no deeper state of its hole was found by a search that began in PBEsol, and a hydrogen-like model with a calculated band mass of 0.31 free-electron masses binds it by roughly 0.016 eV.", "The chemical potentials rest on energies at 0 K in r²SCAN+rVV10, by our DFT code, of the elements, the host and any competing phases, each relaxed within its symmetry and searched for lower magnetic states in small cells. Those phases were picked from lists of known and predicted crystals by earlier calculations and learned potentials' estimates, so one may have been missed. Unmeasured cells that seem to be only the host with a little of the guest weren't counted."], "on HSE06": ["Our DFT code then relaxed the perfect cell and two of the defect's structures in HSE06, on the same lattice but without dispersion forces. The perfect cell's atoms hardly moved. The valence-band top is the perfect cell's highest level, moved by HSE06's step from its k-point to the true top, and the gap of 0.4 eV is HSE06's by our DFT code. Spin–orbit coupling is left out, and may narrow that gap by up to a few tenths of an eV.", "At each structure's end our DFT code searched for a lower electronic state, with the net spin free. The atoms were held in that search, so it can miss a state that is lower only once they have moved. For the states that count it found none more than 0.03 eV lower.", "With r²SCAN+rVV10, VASP also relaxed the states that are stable or nearly so in a larger supercell, of 128 atoms whose images lie 18.4 Å apart, and corrected them likewise. That changed their energies by 0.00 eV at −1. In that cell they and the perfect crystal were last relaxed with four k-points in place of one, which by itself changed their energies by up to 0.01 eV. HSE06 wasn't run in that cell, and its energies at those charges are given the same changes. Any other charge takes the change of the nearest one that was repeated.", "As the Fermi level rises through the gap, the defect's charge goes from 0 to −1. (0/−1) is shallow: no deeper state of its hole was found, and a hydrogen-like model with a calculated band mass of 0.31 free-electron masses binds it by roughly 0.016 eV. No positive state was found to be stable in the gap.", "Counting from the valence-band top, the study from r²SCAN+rVV10's energies, in the same gap, has (0/−1) shallow, about 0.016 eV from the valence-band top by a hydrogen-like model.", "In HSE06 some of the charge is in a band at a charge of 0, so that state is left out.", "The defect's own relaxation in HSE06 gained 0.00 eV at −1.", "These further numbers aren't settled. A state at a charge of 0 isn't counted, since some of the charge is in a band. If it is counted, then by HSE06's own states, at 0 and −1, (0/−1) lies 0.04 eV above the valence-band top. The energy of so spread a hole depends on the cell. At its one k-point, the perfect crystal's highest filled level lies 0.17 eV below the valence-band top, and the hole gains up to 0.07 eV by exchange with itself.", "A shallow level's depth isn't the hybrid's own, since the model takes the mass and permittivity that the study in r²SCAN used."], "on DD-RSH-CAM": ["Our DFT code then relaxed the perfect cell and two of the defect's structures in DD-RSH-CAM, on the same lattice but without dispersion forces. The perfect cell's atoms hardly moved. The valence-band top is the perfect cell's highest level, moved by DD-RSH-CAM's step from its k-point to the true top, and the gap of 0.4 eV is DD-RSH-CAM's by our DFT code. Spin–orbit coupling is left out, and may narrow that gap by up to a few tenths of an eV. DD-RSH-CAM's share of exact exchange falls from 100% at short range to 7% at long range, which is the inverse of the crystal's electronic permittivity, and is half way between at 0.4 Å.", "At each structure's end our DFT code searched for a lower electronic state, with the net spin free. The atoms were held in that search, so it can miss a state that is lower only once they have moved. For the states that count it found none more than 0.03 eV lower.", "With r²SCAN+rVV10, VASP also relaxed the states that are stable or nearly so in a larger supercell, of 128 atoms whose images lie 18.4 Å apart, and corrected them likewise. That changed their energies by 0.00 eV at −1. In that cell they and the perfect crystal were last relaxed with four k-points in place of one, which by itself changed their energies by up to 0.01 eV. DD-RSH-CAM wasn't run in that cell, and its energies at those charges are given the same changes. Any other charge takes the change of the nearest one that was repeated.", "As the Fermi level rises through the gap, the defect's charge goes from 0 to −1. (0/−1) is shallow: no deeper state of its hole was found, and a hydrogen-like model with a calculated band mass of 0.31 free-electron masses binds it by roughly 0.016 eV. No positive state was found to be stable in the gap.", "Counting from the valence-band top, the study from r²SCAN+rVV10's energies, in HSE06's gap of 0.4 eV, has (0/−1) shallow, about 0.016 eV from the valence-band top by a hydrogen-like model.", "In DD-RSH-CAM some of the charge is in a band at a charge of 0, so that state is left out.", "The defect's own relaxation in DD-RSH-CAM gained 0.00 eV at −1.", "These further numbers aren't settled. A state at a charge of 0 isn't counted, since some of the charge is in a band. If it is counted, then by DD-RSH-CAM's own states, at 0 and −1, (0/−1) lies 0.09 eV above the valence-band top. The energy of so spread a hole depends on the cell. At its one k-point, the perfect crystal's highest filled level lies 0.15 eV below the valence-band top, and the hole gains up to 0.11 eV by exchange with itself.", "A shallow level's depth isn't the hybrid's own, since the model takes the mass and permittivity that the study in r²SCAN used."]}, "run_times": ["HSE06 single point, with a search for lower states, in our DFT code (54 atoms): 195 s on 8 vCPUs (AMD EPYC).", "HSE06 relaxation, with a search for lower states, in our DFT code, 3 runs (54 atoms): 96 to 545 s each on 8 vCPUs (AMD EPYC, Intel Xeon).", "HSE06 band edges of the host in our DFT code (2 atoms): 6 s on 16 vCPUs (AMD EPYC).", "DD-RSH-CAM single point, with a search for lower states, in our DFT code (54 atoms): 255 s on 8 vCPUs (AMD EPYC).", "DD-RSH-CAM relaxation, with a search for lower states, in our DFT code, 3 runs (54 atoms): 141 to 568 s each on 8 vCPUs (AMD EPYC, Intel Xeon).", "DD-RSH-CAM band edges of the host in our DFT code (2 atoms): 6 s on 16 vCPUs (AMD EPYC).", "HSE06 single point of a reference in our DFT code, 2 runs (1 to 2 atoms): 15 to 17 s each on 8 vCPUs (AMD EPYC).", "r²SCAN+rVV10 single point, with a search for lower states, in our DFT code, 2 runs (54 atoms): 46 to 54 s each on 8 vCPUs (AMD EPYC).", "r²SCAN+rVV10 single point of a reference in our DFT code, 2 runs (1 to 2 atoms): 3 to 5 s each on 8 vCPUs (AMD EPYC, Intel Xeon)."]}